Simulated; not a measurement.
{"step": "CH3OH* → CH2OH* + H*", "covered_by": "tmm*, 3 in the cell, or 2.2 a nm²", "abbreviations": {"tmm": "trimethylenemethane, C4H6"}, "face": "Ru(10-15)", "about": "Part of a network of reactions for the thermal atomic layer deposition of Ru on itself. The slab was cut from the crystal at rev-vdW-DF2's lattice (a = 2.711, c = 4.276 Å), and is 7.2 Å thick, with its lowest 50% of atoms held. It has narrow (0001) terraces, between steps of both close-packed sorts. In rev-vdW-DF2's tests of this slab with Cl, CO and an adatom, a finer k-mesh than the energies' moved an energy of adsorption by up to 0.01 eV (0.6%), a wider cell (where the site was the same) by 0.01 eV (0.6%), and more held layers by 0.13 eV (7.0%), where the percentages are of those energies' mean size.", "method": "Plane-wave PAW DFT in our DFT code. rev-vdW-DF2 made the structures and vibrations, from starts that learned potentials proposed, and r²SCAN+rVV10, optB88-vdW and RPBE are single points on those structures. optB88-vdW is close kin to rev-vdW-DF2, so their agreement shows little. RPBE has no dispersion, so it binds large fragments too weakly, to the slab and to each other. A star marks what is adsorbed. Energies are electronic, with no zero-point energy unless they say so. PET-MAD ran with D3 dispersion. The slab is Ru80, with its lowest 40 atoms held, in a cell of 1.35 nm² by 25 Å, with a dipole correction. Its k-mesh is 2×2 shifted for structures and 3×3 for energies, which are extrapolated from a Gaussian smearing of 0.2 eV. Each energy had a search for lower electronic states. rev-vdW-DF2's also tested for a magnet, and the other methods have spin only where it found one. In a bond or a structure the slab's atoms are marked (s) and the layer's (l), and z is from the slab's highest atom under the layer alone. Atoms count as bonded within 1.22 times the sum of their covalent radii plus 0.1 Å, and hollows of different stacking aren't told apart. Wavenumbers are with the slab held still, so by the reduced mass the stretch of a bond to one of its atoms is too low, by up to about half where that atom is much the lighter. The layer is held still too, so the stretch of a heavy atom's bond to one of its light atoms can be several times too low. The layer's copies are spectators, and whatever the equation names is added to them. Every structure has that same count, which stay whole on the slab but are arranged anew, and its energy is taken against the layer alone, as its own search arranged it, which needn't be the lowest way. What is added can squeeze the spectators into the rest of a small cell, which can cost more than on a wide face at this coverage. Only a metal atom that is added, bare or in a complex, may bond to spectators, and not if one of its ligands is their like. Any other bond to one counts as another species, and so as another step. Whether such a layer would form, or last at a process's temperature, isn't tested here. Each reactant and product is at its lowest found, in a cell of its own with the whole layer.", "the_layer_alone_in_rev-vdW-DF2": {"copies_by_their_bonds": {"C to 1 Ru (×4)": 2, "C to 1 Ru (×3)": 1}}, "search": "The learned potential PET-MAD began 18 scans and 40 guesses with the bonds half made, tried tops in 64 further arrangements of the spectators, and refined the lowest. Another search began from a low pose of CH3OH* that DFT had relaxed, and DFT also tried pulling that apart. DFT tried only the lowest few paths, and a lower one may exist. Moves between sites, of the spectators too, are taken to be faster than the step.", "known_errors": ["Against 15 barriers of small molecules on Ru, Rh, Ir and NiAl, derived from measurements (three are those of functionals that match molecular beams, one of them RPBE), the mean absolute error was 0.41 eV (46% of the mean size) in rev-vdW-DF2, 0.50 (55%) in r²SCAN+rVV10, 0.35 (39%) in optB88-vdW and 0.16 (18%) in RPBE. On average rev-vdW-DF2 put the 7 from the gas 0.56 eV (77%) too low, the 5 splittings on the surface 0.29 eV (31%) too low and the 3 recombinations 0.28 eV (22%) too high. In rev-vdW-DF2, 29 differences between them of over 0.2 eV (0.87 on average) were 58% off, and 86% had the right sign. So rev-vdW-DF2 missed our pass mark (0.2 eV and 25%, with differences under 50% off and 85% right in sign). RPBE met it. Trends between faces are barely tested. No measured case had a halogen, a precursor or a large ligand, or was on Mo or a silicide.", "That check is of clean faces. Among spectators only two values were checked, water's binding among O on Ru and CO's barrier to burning among O on Rh (with 0.44 of a layer, against the measured 0.5), and the mean absolute error was 0.18 eV (20% of the mean size) in rev-vdW-DF2, 0.33 (37%) in r²SCAN+rVV10, 0.18 (21%) in optB88-vdW and 0.27 (30%) in RPBE. These are too few for a pass.", "A lower arrangement may exist. A fragment that is no step's reactant has seldom had such a start.", "Of 161 random states and tops on covered faces, a search twice as long from another seed found one lower by over 0.1 eV for 29 (18%), by 1.12 eV at most, and only a higher one for 25. It found one for 1 of the 2 that had none.", "In 14 random cases with no spin in the narrower cells, VASP's r²SCAN+rVV10 gave the saddles' heights over their two ends within 0.008 eV of this program's on average (1.0% of their mean size), and 0.04 eV at worst."], "outcome": "The top is a saddle that was converged on DFT's forces, with a negative curvature along its mode. DFT relaxations from its two sides gave the structures before and after it. Those could stop at 0.05 eV/Å, so either may be a shelf and no true minimum.", "top_above_the_reactants_eV": {"covered": {"r²SCAN+rVV10": 0.66, "optB88-vdW": 0.71, "RPBE": 0.59}, "clean": {"rev-vdW-DF2": 0.41, "r²SCAN+rVV10": 0.39, "optB88-vdW": 0.52, "RPBE": 0.63}}, "top_above_the_free_molecule_eV": {"covered": {"r²SCAN+rVV10": -0.28, "optB88-vdW": -0.14, "RPBE": 0.49, "signs": "differ, but only by RPBE's"}, "clean": {"rev-vdW-DF2": -0.61, "r²SCAN+rVV10": -0.81, "optB88-vdW": -0.52, "RPBE": 0.23}}, "top_above_the_products_eV": {"covered": {"r²SCAN+rVV10": 1.02, "optB88-vdW": 0.87, "RPBE": 0.71}, "clean": {"rev-vdW-DF2": 0.85, "r²SCAN+rVV10": 0.91, "optB88-vdW": 0.9, "RPBE": 0.89}}, "reaction_energy_eV": {"covered": {"rev-vdW-DF2": -0.28, "r²SCAN+rVV10": -0.36, "optB88-vdW": -0.16, "RPBE": -0.12, "range": "0.24 eV, 104% of their mean size (0.20 eV without RPBE)", "signs": "agree"}, "clean": {"r²SCAN+rVV10": -0.52, "optB88-vdW": -0.37, "RPBE": -0.26}}, "rise_of_the_top_from_the_clean_face_eV": {"r²SCAN+rVV10": 0.53, "optB88-vdW": 0.38, "RPBE": 0.26, "signs": "agree"}, "rates": {"about": "By transition-state theory, at kT/h over the highest in free energy of the top and the two sides, with no tunnelling, diffusion or count of equivalent paths. Where two fragments meet, a constant is per site, and is to be multiplied by both coverages. The adsorbate's atoms vibrate harmonically on a rigid slab, with imaginary modes and those under 50 cm⁻¹ raised to that, which understates the entropy of what is loosely bound. They leave out the layer's own vibrations and the entropy of its arrangements.", "°C": [200, 300, 400], "forward": {"rev-vdW-DF2_zero_point_change_to_the_top_eV": -0.15, "rev-vdW-DF2_prefactor_over_the_top_at_300_°C_per_s": "3.7e+11", "log10_rate_constant_per_s": {"rev-vdW-DF2": [6.4, 7.3, 8.0], "r²SCAN+rVV10": [6.2, 7.2, 7.8], "optB88-vdW": [5.6, 6.7, 7.4], "RPBE": [7.0, 7.8, 8.3], "range": [1.4, 1.1, 0.9], "range_without_RPBE": [0.8, 0.6, 0.6]}}, "backward": {"rev-vdW-DF2_zero_point_change_to_the_top_eV": 0.03, "rev-vdW-DF2_prefactor_over_the_top_at_300_°C_per_s": "1.6e+12", "log10_rate_constant_per_s": {"rev-vdW-DF2": [2.1, 3.9, 5.1], "r²SCAN+rVV10": [1.0, 3.0, 4.4], "optB88-vdW": [2.7, 4.3, 5.5], "RPBE": [4.3, 5.7, 6.7], "range": [3.3, 2.7, 2.3], "range_without_RPBE": [1.7, 1.3, 1.1]}}, "from_the_gas": {"about": "Of an ideal gas that is trapped at every collision, and then either leaves or takes this step, on 15 sites a nm². It assumes a free way to where the path begins, which may be a ready hole in the layer, so the real chance may be orders of magnitude lower.", "collisions_per_site_and_s_at_10_Pa": [14000.0, 13000.0, 12000.0], "log10_chance_per_collision_if_the_way_in_is_free": {"rev-vdW-DF2": [-1.6, -2.0, -2.3], "r²SCAN+rVV10": [-0.5, -1.1, -1.5], "optB88-vdW": [-1.8, -2.2, -2.5], "RPBE": [-8.5, -7.8, -7.2], "range": [8.0, 6.7, 5.7], "range_without_RPBE": [1.3, 1.1, 1.0]}}}, "in_rev-vdW-DF2": {"apart": {"CH3OH*": "O to 1 Ru", "CH2OH*": "C to 2 Ru; H to 1 Ru", "H*": "H to 2 Ru"}, "along_the_path": {"before": {"eV_against_the_top_on_the_structures_mesh": -0.38, "parting_C1–H2_Å": 1.11, "bonded": "O to 1 Ru"}, "top": {"eV_against_the_top_on_the_structures_mesh": 0.0, "parting_C1–H2_Å": 1.42, "bonded": "C to 1 Ru; H to 1 Ru; O to 1 Ru"}, "after": {"eV_against_the_top_on_the_structures_mesh": -0.62, "parting_C1–H2_Å": 2.6, "bonded": "C to 1 Ru; H to 2 Ru; O to 1 Ru"}}, "at_the_top": {"bonds_to_the_slab_Å": {"C1–Ru(s)": [2.25], "H2–Ru(s)": [1.77], "O5–Ru(s)": [2.28]}, "own_bonds_Å": {"C1–H3": 1.1, "C1–H4": 1.1, "C1–O5": 1.43, "O5–H6": 1.01}, "bader_charge_e": -0.15, "bader_charges_e": {"C1": 0.29, "H2": -0.01, "H3": 0.06, "H4": 0.04, "O5": -1.05, "H6": 0.52}, "work_function_eV": {"the_layer_alone": 4.23, "with_it": 4.13}, "wavenumbers_cm-1": "850i 119 160 224 279 385 620 752 826 942 1065 1160 1304 1369 1540 2902 2961 2972", "to_the_nearest_spectators_Å": ["H6–H(l) 1.98", "H4–H(l) 2.18", "H4–H(l) 2.98"], "structure_Å": "C1 0.00 0.00 1.65; H2 -0.49 0.49 0.40; H3 0.89 0.26 2.25; H4 -0.90 0.38 2.15; O5 -0.05 -1.42 1.53; H6 -0.82 -1.63 0.91; Ru(s) 1.18 0.75 -0.12; Ru(s) 1.43 -1.91 -0.14; H(l) -1.70 -3.22 1.69; H(l) -0.64 2.53 2.00; H(l) -3.46 1.87 1.77"}}, "doubts": ["The barrier to getting through the layer from the gas has no estimate here, and may be what limits this step."], "run_times": ["a search for a fragment's layers with the learned potential PET-MAD (160 atoms): 4,257 s on 16 vCPUs (AMD EPYC).", "anneals by molecular dynamics, and relaxations with a learned potential, and not DFT (110 atoms): 30 s on one shared H100.", "relaxations with a learned potential, and not DFT (110 atoms): 2 s on one shared H100.", "rev-vdW-DF2 relaxation of a slab in our DFT code, 5 runs (110 atoms): 142 to 804 s each on 16 vCPUs (AMD EPYC, Intel Xeon).", "rev-vdW-DF2 single point on a slab in our DFT code, with a search for lower electronic states, 3 runs (110 to 116 atoms): 81 to 719 s each on 16 vCPUs (AMD EPYC, Intel Xeon).", "a search for a fragment's poses with the learned potential PET-MAD (86 atoms): 232 s on 16 vCPUs (AMD EPYC).", "a search for a step's saddles with the learned potential PET-MAD, 3 runs (86 to 116 atoms): 719 to 1,714 s each on 16 vCPUs (Intel Xeon).", "a search for a fragment's poses among spectators with the learned potential PET-MAD (116 atoms): 492 s on 16 vCPUs (Intel Xeon).", "rev-vdW-DF2 search for a saddle and its ends in our DFT code, with the learned potential PET-MAD choosing the steps, 3 runs (116 atoms): 1,357 to 1,975 s each on 16 vCPUs (AMD EPYC, Intel Xeon).", "r²SCAN+rVV10 single point on a slab in our DFT code, with a search for lower electronic states, 2 runs (110 to 116 atoms): 295 to 303 s each on 16 vCPUs (AMD EPYC, Intel Xeon).", "optB88-vdW single point on a slab in our DFT code, with a search for lower electronic states, 2 runs (110 to 116 atoms): 73 to 164 s each on 16 vCPUs (AMD EPYC, Intel Xeon).", "RPBE single point on a slab in our DFT code, with a search for lower electronic states, 2 runs (110 to 116 atoms): 45 to 207 s each on 16 vCPUs (AMD EPYC, Intel Xeon).", "rev-vdW-DF2 force constants of an adsorbate by finite differences in our DFT code (116 atoms): 1,129 s on 16 vCPUs (Intel Xeon)."]}